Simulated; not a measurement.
{"formula": "BaTe2O6", "space_group": "Cmcm", "property": "band gap under pressure", "method": {"name": "r²SCAN, from cells of slightly less and more volume with the shape and atoms relaxed, at 0 K", "program": "dft", "known_error": "In our tests of r²SCAN on nine mostly stiff crystals without moments, the gap's dE/d ln V was on average 1.0 eV from the measured one and its dE/dP 7 meV per GPa, though a soft crystal's error per GPa can be many times that."}, "notes": ["The slopes leave out spin–orbit coupling, which can change them.", "The remaining notes are on the crystal's structure and ground state.", "The gap in r²SCAN is typically 20 to 30% too narrow, by our tests."], "caution": "Some of these results are doubtful; see the notes after them.", "structure": {"cell": {"a": 5.598, "b": 12.87, "c": 7.363}, "sites": [["Ba", "4c", 0, 0.2796, 0.25], ["Te", "4a", 0, 0, 0], ["Te", "4c", 0, 0.5852, 0.25], ["O", "4c", 0, 0.7272, 0.25], ["O", "4c", 0, 0.953, 0.25], ["O", "16h", 0.2362, 0.1051, 0.0449]], "relaxed_in": "r²SCAN", "starting_structure": "a calculated one from the Materials Project"}, "values": {"gap_slope_with_pressure_meV_per_GPa": 32.3, "gap_slope_with_log_volume_eV": -2.53, "least_direct_gap_slope_with_log_volume_eV": -0.5, "hydrostatic_bulk_modulus_GPa": 78.2}, "measured": ["Measured: bulk modulus 88 GPa (synchrotron X-ray diffraction in a diamond-anvil cell)."], "ground_state": {"method": "r²SCAN", "program": "dft", "energy_above_hull_meV_per_atom": 0, "band_gap_eV": 2.52, "band_gap_with_spin_orbit_eV": 2.52, "magnetic_order": "none"}, "notes_on_the_results": {"notes": ["With 2% less and more volume (steps of 0.02 in ln V), and the shape and atoms relaxed, the pressure changes by +1.65 and −1.47 GPa, which is a bulk modulus of 78.2 GPa. Each 1% of volume changes a by 0.22%, b by 0.64% and c by 0.14%.", "The r²SCAN gap changes by +53 meV when squeezed and by −48 meV when stretched, so dE/d ln V is −2.53 eV and dE/dP is 32.3 meV per GPa.", "The least direct gap changes by +11 meV when squeezed and by −9 meV when stretched, so its dE/d ln V is −0.50 eV and its dE/dP is 6.4 meV per GPa.", "A slope of under 1 eV in the volume is within the method's error, so even its sign is unsure."]}, "run_times": {"this_property": ["r²SCAN relaxation in a fixed cell, 6 runs (18 atoms, 160 k-points): from 10 s (1 step) to 21 s (7 steps) on 16 vCPUs, summing to 97 s.", "r²SCAN single point with band energies, 3 runs (18 atoms, 45 k-points): from 22 s (bands at 36 k-points) to 22 s (bands at 37 k-points) on 4 vCPUs (Intel Xeon), summing to 66 s.", "Together these used 30 vCPU-minutes."]}}